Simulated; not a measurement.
{"formula": "Mg2Co3Ga5", "space_group": "C2/c", "property": "relaxed structure and formation energy", "method": {"name": "r²SCAN", "program": "dft", "known_error": "On magnetic metals in our tests, it missed measured formation enthalpies by 0.08 eV per atom and volumes by 2% on average. Its competing phases and elements may have used any of our builds. Put on one zero, their energies agreed within 0.13 meV per atom in nine of ten, but about one magnetic run in fifty ended in another state."}, "notes": ["The hull is built from a list of measured and predicted phases of these elements, in the same method. Most of those were relaxed by a learned potential and then loosely by DFT, which in a few left the potential's cell as it was.", "In our tests the cohesive energies of 22 transition metals missed by 0.4 eV per atom on average, and a compound carries its elements' errors in proportion.", "The states at the Fermi level are averaged over about 0.1 eV.", "A label such as Co1 counts that element's sites, in the structure's order.", "The formation energy is relative to hcp Mg, ferromagnetic fcc Co (lower in r²SCAN than its usual form) and α-Ga.", "Our list of phases has no other structure of this formula, so none was compared.", "r²SCAN puts the magnetic metals Cr, Fe and Co too low in energy beside many of their compounds, so one that has been made can seem unstable, most of all where that element is among its competing phases. In our tests, the formation energies of CoSb, Co₂P, Zr₂Co, HfCo₂, FeGe, FeSi and Cr₃Si lay about 0.1 to 0.2 eV per atom above measured ones, but those of Pt's alloys with Cr or Fe (CrPt₃, FePt, FePt₃ and Fe₃Pt) lay about as far below.", "r²SCAN can give a metal moments that are too large, or that the real one lacks, and can choose the wrong order."], "structure": {"cell": {"a": 9.893, "b": 11.777, "c": 5.179, "beta": 106.03}, "sites": [["Mg", "8f", 0.1137, 0.2157, 0.0454], ["Co", "4e", 0, 0.5071, 0.25], ["Co", "8f", 0.1473, 0.1466, 0.5478], ["Ga", "4e", 0, 0.9983, 0.25], ["Ga", "8f", 0.1226, 0.346, 0.5537], ["Ga", "8f", 0.2146, 0.4537, 0.09]], "relaxed_in": "r²SCAN", "before_relaxation": {"source": "a calculated one from the Alexandria database", "space_group": "C2/c", "cell": {"a": 9.981, "b": 12.029, "c": 5.204, "beta": 107.34}, "sites": [["Mg", "8f", 0.1162, 0.2141, 0.0392], ["Co", "4e", 0, 0.5109, 0.25], ["Co", "8f", 0.1406, 0.1484, 0.5385], ["Ga", "4e", 0, 0.9969, 0.25], ["Ga", "8f", 0.1208, 0.3464, 0.5441], ["Ga", "8f", 0.2123, 0.4514, 0.1041]]}}, "values": {"formation_energy_eV_per_atom": -0.102, "energy_above_hull_meV_per_atom": 111, "cohesive_energy_eV_per_atom": 3.28, "band_gap_eV": 0.0, "states_at_fermi_level_per_eV_per_atom": 0.37, "unenhanced_sommerfeld_coefficient_mJ_per_K2_per_mol_of_atoms": 0.88, "density_g_per_cm3": 6.57, "volume_Å3_per_atom": 14.5, "magnetic_order": "antiferromagnetic", "kind_of_order_is_decided_in_this_method": true, "net_moment_μB_per_formula_unit": 0.0, "dimensions_of_bonding": 3, "is_polar": false, "nearest_neighbours_Å": {"Co–Ga": 2.32, "Mg–Co": 2.62}, "neighbours": {"Mg": "4 Co (3 at 2.62 to 2.81 and 1 at 3.15 Å), 8 Ga at 2.72 to 3.10 Å and 2 Mg at 2.97 and 3.26 Å", "Co1": "8 Ga at 2.40 to 2.56 Å and 2 Co at 2.60 Å", "Co2": "6 Ga at 2.32 to 2.84 Å and 4 Mg (3 at 2.62 to 2.81 and 1 at 3.15 Å)", "Ga1": "4 Co (2 at 2.51 and 2 at 2.64 Å), 4 Ga (2 at 2.59 and 2 at 2.76 Å) and 4 Mg (2 at 3.00 and 2 at 3.10 Å) [distorted cuboctahedron]", "Ga2": "4 Co at 2.36 to 2.55 Å, 2 Ga at 2.52 and 2.96 Å and 4 Mg at 2.72 to 3.03 Å", "Ga3": "4 Co at 2.32 to 2.84 Å, 5 Ga at 2.52 to 2.96 Å and 2 Mg at 2.83 and 2.96 Å"}, "lowest_mixture_of_other_formulas": [{"formula": "MgCoGa2", "space_group": "P2_1/c", "share_of_atoms": 0.8, "formation_energy_eV_per_atom": -0.219, "structure_is_from": "OQMD"}, {"formula": "CoGa", "space_group": "Pm-3m", "share_of_atoms": 0.2, "formation_energy_eV_per_atom": -0.189, "structure_is_from": "the Materials Project"}], "energy_above_that_mixture_meV_per_atom": 111}, "notes_on_the_results": {"notes": ["DFT reaches this structure both by itself and after a learned potential has taken the relaxation's first steps. No distortion of lower symmetry was looked for, except any that an order of spins or orbitals brings, so the crystal may be unstable against one."]}, "run_times": {"relaxation_and_ground_state": ["The learned potential PET-OMat, first guess at the structure, which DFT may not use (20 atoms): 10 s on 4 vCPUs (AMD EPYC).", "r²SCAN single point, 2 runs (20 atoms, 36 k-points, spin-polarised): 24 to 25 s each on 4 vCPUs (Intel Xeon).", "r²SCAN single point, 24 runs: from 11 s (20 atoms, 168 k-points, light settings) to 5.8 min (20 atoms, 168 k-points, spin-polarised, light settings) on 16 vCPUs (Intel Xeon), summing to 45 min.", "r²SCAN relaxation, 8 runs: from 39 s (20 atoms, 75 k-points, spin-polarised, 5 steps) to 3.0 min (20 atoms, 144 k-points, spin-polarised, 9 steps) on 16 vCPUs (Intel Xeon), summing to 13 min.", "r²SCAN single point, with its SCF unconverged (20 atoms, 168 k-points, spin-polarised, light settings): 23 min on 16 vCPUs (Intel Xeon).", "r²SCAN single point (20 atoms, 168 k-points, spin-polarised, light settings): 9.9 min on 32 vCPUs (Intel Xeon).", "r²SCAN single point with band energies (20 atoms, 336 k-points, bands at 261 k-points, spin-polarised): 4.5 min on 16 vCPUs (Intel Xeon).", "Together these used 28 vCPU-hours."]}}